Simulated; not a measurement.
{"formula": "Ba2MgNpO6", "space_group": "Fm-3m", "property": "orbital make-up of the electronic states", "method": {"name": "r²SCAN+U (U = 1 eV on Np), with Löwdin's projections of the states", "program": "dft", "known_error": "We haven't tested it with a U on an f shell, and without a U another choice of orbitals often changes a share by 10 to 60% of itself, and typically moves a centre by 0.1 eV, or by 0.3 for an early metal's d and 0.7 for a metal's p."}, "notes": ["The DFT code projects the states on free atoms' orbitals, made orthogonal by Löwdin's method, and our own script averages over energy, so counts and shares are approximate.", "A shell's centre is the mean energy of the middle 80% of its filled states, over all its element's atoms, and its marks are the means around their 10% and 90% points. Its count includes its share of the bonds, so a formally empty shell has one too.", "What a shell has below the lowest energy that is counted, as in the 2s bands of N, O and F, is left out, so its count can be short.", "Energies are from the valence-band top, and states are counted down to −12 eV, or −17 for Ba 5p. A shell may have gaps between its marks, so its centre is a mean and needn't be a level. Weight in a distant band can pull a mark far out, and the centre too.", "The U lowers the filled states of the shell that it acts on and raises the empty ones, so these figures depend on its size.", "In reality the 5f states of Np are much changed by spin–orbit coupling and by correlation, which are left out, so their figures are only a rough guide.", "The shares of the highest filled and the lowest empty state are means over any states that are degenerate with them. Those within 0.3 eV can differ, since a flatter band nearby can outweigh that state.", "The rest of the states lies in shells that aren't named, such as most elements' outer s, or in no orbital, as between the atoms. Most metals' empty p shells aren't projected on, so their neighbours' counts and shares take in part of that weight.", "The empty d shell of Ba is projected on for the shares, and not for the counts.", "The d shells of Ba and Np are wide enough to take in part of the neighbours' states, so their weight in the filled states can be too high.", "These states are calculated without spin–orbit coupling, which would split Ba 5p.", "The remaining notes are on the crystal's structure and ground state.", "The ground state's moments on neptunium are the spins alone, without the orbital moments that spin–orbit coupling brings. The real moments on neptunium, and their order, may be quite different, or they may vanish.", "With spin–orbit coupling a gap in r²SCAN+U is usually too narrow, so it needn't be nearer the real one than the gap without.", "r²SCAN+U can choose the wrong magnetic order, or give one to a crystal that really has none."], "caution": "The crystal's structure or ground state is in some doubt; see the notes after the results.", "values": {"filled_shells": {"Ba 5p": {"electrons_per_atom": 5.9, "centre_eV": -10.63, "lower_mark_eV": -10.9, "upper_mark_eV": -9.7}, "Np 6d": {"electrons_per_atom": 1.8, "centre_eV": -2.87, "lower_mark_eV": -6.6, "upper_mark_eV": -2.2}, "Np 5f": {"electrons_per_atom": 3.6, "centre_eV": -1.27, "lower_mark_eV": -2.4, "upper_mark_eV": -0.1}, "O 2p": {"electrons_per_atom": 4.9, "centre_eV": -1.76, "lower_mark_eV": -3.3, "upper_mark_eV": -0.3}}, "shares_within_0.3_eV_of_the_valence_band_top_percent": {"O 2p": 71, "Np 5f": 23, "Ba 5d": 1, "the rest": 6}, "shares_within_0.3_eV_of_the_conduction_band_bottom_percent": {"Np 5f": 85, "O 2p": 11, "Ba 5d": 2, "the rest": 1}, "shares_of_the_highest_filled_state_percent": {"O 2p": 88, "Np 5f": 4, "the rest": 8}, "shares_of_the_lowest_empty_state_percent": {"Np 5f": 87, "O 2p": 9, "Ba 5d": 3, "the rest": 1}}, "structure": {"cell": {"a": 8.357}, "sites": [["Ba", "8c", 0.25, 0.25, 0.25], ["Mg", "4a", 0, 0, 0], ["Np", "4b", 0.5, 0.5, 0.5], ["O", "24e", 0.2528, 0, 0]], "relaxed_in": "r²SCAN+U (U = 1 eV on Np)", "starting_structure": "a calculated one from the Alexandria database"}, "ground_state": {"method": "r²SCAN+U", "program": "dft", "energy_above_hull_meV_per_atom": 0, "magnetic_order": "antiferromagnetic"}, "notes_on_the_results": {"notes": ["The highest energy at which Ba 5p holds most of the states is −10.36 eV, and the next band begins 6.00 eV above that.", "The remaining notes are on the crystal's structure and ground state.", "The electrons with a U may settle in several states, and this is the lowest that a search found in this cell."]}, "run_times": {"this_property": ["r²SCAN+U single point with density of states, 2 runs (20 atoms, 75 k-points, 700-point k-mesh for the density of states, spin-polarised): 50 to 69 s each on 16 vCPUs (Intel Xeon).", "Of these, the runs added for the analysis of the shells (methods run: r²SCAN+U) used 18 vCPU-minutes.", "Of these, the runs added for the analysis of the band edges (methods run: r²SCAN+U) used 13 vCPU-minutes.", "A calculation may also rest on runs that weren't added for it."]}}